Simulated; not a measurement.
{"formula": "CaAl2Si2O7(OH)2·H2O", "space_group": "Pna2_1", "property": "electric field gradients and quadrupole couplings", "method": {"name": "r²SCAN", "program": "dft", "known_error": "In our tests on 74 crystals, 83 quadrupole couplings of various elements lay typically 10% from the measured ones, and within 25% four times in five, though small ones can be far off."}, "notes": ["The gradients are for atoms at rest. Vzz is the tensor's principal value of largest size. A coupling is the size of eQVzz/h, for the isotope's tabulated quadrupole moment Q (Stone, IAEA, INDC(NDS)-0833, 2021). A site's number counts its element's sites in the structure's order.", "Our tests had no ²H. Where water or a CH₃, NH₃ or NH₄ group turns, a measured coupling is an average, and can be far smaller.", "The remaining notes are on the crystal's structure and ground state.", "The gap in r²SCAN is typically 20 to 30% too narrow, by our tests."], "caution": "Some of these results are doubtful; see the notes after them.", "structure": {"cell": {"a": 13.076, "b": 8.758, "c": 5.866}, "sites": [["Ca", "4a", 0.2483, 0.0812, -0.0249], ["Al", "4a", -0.0018, 0.5031, 0.2441], ["Al", "4a", -0.001, 1.0003, 0.7383], ["H", "4a", 0.0251, 0.7816, 0.4892], ["H", "4a", 0.105, 0.3304, 0.0139], ["H", "4a", 0.1706, 0.8776, 0.4978], ["H", "4a", 0.2229, 0.4447, 0.9224], ["Si", "4a", 0.1316, 0.2292, 0.489], ["Si", "4a", 0.1344, 0.7267, 0.9921], ["O", "4a", 0.0397, 0.3801, 0.9994], ["O", "4a", 0.0501, 0.888, 0.4901], ["O", "4a", 0.0627, 0.3864, 0.4884], ["O", "4a", 0.0656, 0.8839, 0.9846], ["O", "4a", 0.1182, 0.127, 0.2611], ["O", "4a", 0.1139, 0.1292, 0.7168], ["O", "4a", 0.125, 0.6153, 0.7715], ["O", "4a", 0.1166, 0.626, 0.2192], ["O", "4a", 0.2466, 0.861, 0.506], ["O", "4a", 0.2488, 0.2992, 0.4999]], "relaxed_in": "r²SCAN", "starting_structure": "a measured one from the Crystallography Open Database"}, "values": {"sites": {"Ca": {"Vzz_1e21_V_per_m2": 1.71, "asymmetry": 0.94, "isotope": "43Ca", "quadrupole_coupling_size_MHz": 1.69, "highest_NQR_line_MHz": 0.327}, "Al1": {"Vzz_1e21_V_per_m2": 1.84, "asymmetry": 0.2, "Vzz_axis": "at 84° to its shortest bond (to O)", "isotope": "27Al", "quadrupole_coupling_size_MHz": 6.51, "highest_NQR_line_MHz": 1.94}, "Al2": {"Vzz_1e21_V_per_m2": 2.37, "asymmetry": 0.13, "Vzz_axis": "towards a neighbouring O", "isotope": "27Al", "quadrupole_coupling_size_MHz": 8.4, "highest_NQR_line_MHz": 2.51}, "H1": {"Vzz_1e21_V_per_m2": 3.05, "asymmetry": 0.03, "isotope": "2H", "quadrupole_coupling_size_MHz": 0.211, "highest_NQR_line_MHz": 0.16}, "H2": {"Vzz_1e21_V_per_m2": 4.21, "asymmetry": 0.03, "isotope": "2H", "quadrupole_coupling_size_MHz": 0.291, "highest_NQR_line_MHz": 0.221}, "H3": {"Vzz_1e21_V_per_m2": 2.45, "asymmetry": 0.18, "isotope": "2H", "quadrupole_coupling_size_MHz": 0.17, "highest_NQR_line_MHz": 0.135}, "H4": {"Vzz_1e21_V_per_m2": 4.05, "asymmetry": 0.11, "isotope": "2H", "quadrupole_coupling_size_MHz": 0.28, "highest_NQR_line_MHz": 0.218}, "Si1": {"Vzz_1e21_V_per_m2": 2.71, "asymmetry": 0.3}, "Si2": {"Vzz_1e21_V_per_m2": 2.87, "asymmetry": 0.1}, "O1": {"Vzz_1e21_V_per_m2": 11.3, "asymmetry": 0.57, "isotope": "17O", "quadrupole_coupling_size_MHz": 7.01, "highest_NQR_line_MHz": 1.99}, "O2": {"Vzz_1e21_V_per_m2": 8.1, "asymmetry": 0.49, "isotope": "17O", "quadrupole_coupling_size_MHz": 5.02, "highest_NQR_line_MHz": 1.44}, "O3": {"Vzz_1e21_V_per_m2": -5.94, "asymmetry": 0.81, "isotope": "17O", "quadrupole_coupling_size_MHz": 3.67, "highest_NQR_line_MHz": 1.0}, "O4": {"Vzz_1e21_V_per_m2": -5.8, "asymmetry": 0.93, "isotope": "17O", "quadrupole_coupling_size_MHz": 3.59, "highest_NQR_line_MHz": 0.96}, "O5": {"Vzz_1e21_V_per_m2": 5.34, "asymmetry": 0.79, "isotope": "17O", "quadrupole_coupling_size_MHz": 3.31, "highest_NQR_line_MHz": 0.906}, "O6": {"Vzz_1e21_V_per_m2": 5.27, "asymmetry": 0.79, "isotope": "17O", "quadrupole_coupling_size_MHz": 3.26, "highest_NQR_line_MHz": 0.894}, "O7": {"Vzz_1e21_V_per_m2": 5.02, "asymmetry": 0.9, "isotope": "17O", "quadrupole_coupling_size_MHz": 3.11, "highest_NQR_line_MHz": 0.836}, "O8": {"Vzz_1e21_V_per_m2": 5.45, "asymmetry": 0.86, "isotope": "17O", "quadrupole_coupling_size_MHz": 3.37, "highest_NQR_line_MHz": 0.913}, "O9": {"Vzz_1e21_V_per_m2": -13.6, "asymmetry": 0.85, "isotope": "17O", "quadrupole_coupling_size_MHz": 8.4, "highest_NQR_line_MHz": 2.28}, "O10": {"Vzz_1e21_V_per_m2": 7.32, "asymmetry": 0.62, "isotope": "17O", "quadrupole_coupling_size_MHz": 4.53, "highest_NQR_line_MHz": 1.28}}}, "ground_state": {"method": "r²SCAN", "program": "dft", "energy_above_hull_meV_per_atom": 0, "magnetic_order": "none"}, "notes_on_the_results": {"notes": ["By Löwdin's projections, Al1's p orbital along the axis of Vzz holds 0.39 electrons, and the two across it 0.42 each on average; Al2's p orbital along the axis of Vzz holds 0.40 electrons, and the two across it 0.42 each on average. These counts move charge from anions to cations, so they compare only between sites with like neighbours, and to about 0.03 electron. In our tests an imbalance of under 0.2 electron followed the gradient poorly.", "Where the asymmetry is near 1, Vzz's sign and axis say little."]}, "run_times": {"this_property": ["r²SCAN single point with electric field gradients (76 atoms, 60 k-points): 39 s on 16 vCPUs (AMD EPYC).", "r²SCAN single point (76 atoms, 60 k-points): 58 s on 16 vCPUs (AMD EPYC).", "Together these used 26 vCPU-minutes."]}}